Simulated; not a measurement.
{"formula": "Na2LiTaSe4", "space_group": "P-42m", "property": "band gap", "method": {"name": "HSE06, without phonons or spin–orbit coupling, but for the values that name the coupling", "program": "dft", "known_error": "In our tests on 150 semiconductors to which it gave 1 to 4 eV, HSE06 missed the measured gap by 0.3 eV on average, and was up to about 1 eV too narrow in ionic ones."}, "notes": ["The change that spin–orbit coupling makes to the gap is from HSE06 made self-consistent with it."], "structure": {"cell": {"a": 7.032, "c": 6.249}, "sites": [["Na", "2e", 0.5, 0, 0], ["Li", "1b", 0.5, 0.5, 0.5], ["Ta", "1d", 0.5, 0.5, 0], ["Se", "4n", 0.305, 0.305, 0.2273]], "relaxed_in": "r²SCAN+rVV10", "starting_structure": "a calculated one from the Open Quantum Materials Database"}, "values": {"band_gap_eV": 3.49, "gap_type": "indirect", "valence_top_at": "M", "conduction_bottom_at": "Γ", "least_direct_gap_eV": 3.69, "least_direct_gap_at": "X", "band_gap_with_spin_orbit_eV": 3.47, "least_direct_gap_with_spin_orbit_eV": 3.66}, "ground_state": {"method": "r²SCAN+rVV10", "program": "dft", "energy_above_hull_meV_per_atom": 83, "band_gap_eV": 2.9, "band_gap_with_spin_orbit_eV": 2.88, "magnetic_order": "none"}, "run_times": {"this_property": ["HSE06 single point with band energies, 2 runs (8 atoms): 19 s (3×3×3 k-mesh, bands at 2 k-points) and 44 s (36 k-points, bands at 7 k-points) on 16 vCPUs (Intel Xeon).", "HSE06+SOC single point with band energies (8 atoms, 3×3×3 k-mesh, bands at 2 k-points): 91 s on 16 vCPUs (Intel Xeon).", "Together these used 41 vCPU-minutes."]}}